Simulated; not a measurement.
{"formula": "C10H9N3O4", "space_group": "P-1", "property": "relaxed structure and formation energy", "method": {"name": "r²SCAN+rVV10", "program": "dft", "known_error": "On molecular and organic crystals with hydrogen in our tests, none with a Hubbard U, it put 14 formation energies 0.1 eV per atom below their measured enthalpies, and made volumes 5% too small, on average. Its competing phases and elements may have used any of our builds. Put on one zero, their energies agreed within 0.13 meV per atom in nine of ten, but about one magnetic run in fifty ended in another state."}, "notes": ["The hull is built from a list of measured and predicted phases of these elements, in the same method. Most of those were relaxed by a learned potential and then loosely by DFT, which in a few left the potential's cell as it was.", "The formation energy leaves out zero-point energy, which matters with so much hydrogen, and in our tests those of compounds rich in N–H bonds lay 0.06 to 0.19 eV per atom below their measured enthalpies.", "The cohesive energy is relative to free atoms, and not to free molecules.", "An organic compound can lie far above the hull and still keep, since its bonds change only over high barriers.", "The groups are judged by their atoms' distances, and leave out bonds to metals.", "A label such as C1 counts that element's sites, in the structure's order.", "The formation energy is relative to graphite, H₂ molecules, O₂ molecules and N₂ molecules.", "Our list of phases has no other structure of this formula, so none was compared.", "In a crystal of molecules, the gap in r²SCAN+rVV10 was typically 35 to 45% narrower than by G₀W₀ in our tests."], "structure": {"cell": {"a": 5.871, "b": 7.123, "c": 11.787, "alpha": 103.31, "beta": 101.07, "gamma": 91.06}, "sites": [["C", "2i", 0.0822, 0.338, 0.0921], ["C", "2i", 0.1578, 0.8536, 0.0585], ["C", "2i", 0.1861, 0.3043, 0.9962], ["C", "2i", 0.2742, 0.827, 0.4867], ["C", "2i", 0.2845, 0.3182, 0.4842], ["C", "2i", 0.3018, 0.9129, 0.7093], ["C", "2i", 0.3651, 0.7492, 0.3875], ["C", "2i", 0.3789, 0.241, 0.3862], ["C", "2i", 0.4005, 0.831, 0.6004], ["C", "2i", 0.4159, 0.3232, 0.5964], ["H", "2i", 0.07, 0.119, 0.8184], ["H", "2i", 0.1388, 0.4256, 0.1808], ["H", "2i", 0.1051, 0.8857, 0.4751], ["H", "2i", 0.1141, 0.3746, 0.4743], ["H", "2i", 0.2433, 0.7861, 0.8893], ["H", "2i", 0.2687, 0.7447, 0.2989], ["H", "2i", 0.3066, 0.949, 0.1098], ["H", "2i", 0.2816, 0.2345, 0.2974], ["H", "2i", 0.3524, 0.3554, 0.9859], ["O", "2i", 0.1281, 0.013, 0.6961], ["O", "2i", 0.1329, 0.4801, 0.6857], ["O", "2i", 0.4015, 0.8757, 0.8056], ["O", "2i", 0.4375, 0.4085, 0.7995], ["N", "2i", 0.0328, 0.1862, 0.9034], ["N", "2i", 0.1319, 0.7615, 0.9443], ["N", "2i", 0.3222, 0.4092, 0.7008]], "relaxed_in": "r²SCAN+rVV10", "before_relaxation": {"source": "a measured one from the Crystallography Open Database", "space_group": "P-1", "cell": {"a": 5.969, "b": 7.54, "c": 11.837, "alpha": 103, "beta": 100.14, "gamma": 90.73}, "sites": [["C", "2i", 0.0608, 0.3272, 0.0844], ["C", "2i", 0.1599, 0.8619, 0.061], ["C", "2i", 0.167, 0.2939, 0.9909], ["C", "2i", 0.2771, 0.8293, 0.49], ["C", "2i", 0.296, 0.3194, 0.4865], ["C", "2i", 0.3058, 0.9126, 0.711], ["C", "2i", 0.3634, 0.7511, 0.3899], ["C", "2i", 0.3859, 0.2434, 0.3878], ["C", "2i", 0.4009, 0.8308, 0.6015], ["C", "2i", 0.4246, 0.3215, 0.5958], ["H", "2i", 0.0533, 0.135, 0.8312], ["H", "2i", 0.1159, 0.403, 0.158], ["H", "2i", 0.1361, 0.8808, 0.4825], ["H", "2i", 0.153, 0.3677, 0.4795], ["H", "2i", 0.2425, 0.7736, 0.9059], ["H", "2i", 0.2808, 0.7477, 0.315], ["H", "2i", 0.2824, 0.9396, 0.1048], ["H", "2i", 0.303, 0.2417, 0.3133], ["H", "2i", 0.3098, 0.3418, 0.9881], ["O", "2i", 0.1361, 0.0079, 0.6986], ["O", "2i", 0.1458, 0.4693, 0.6884], ["O", "2i", 0.404, 0.8799, 0.8063], ["O", "2i", 0.4516, 0.4107, 0.7986], ["N", "2i", 0.0258, 0.1767, 0.9009], ["N", "2i", 0.1421, 0.7709, 0.9495], ["N", "2i", 0.334, 0.4066, 0.7021]]}}, "values": {"formation_energy_eV_per_atom": -0.234, "energy_above_hull_meV_per_atom": 316, "cohesive_energy_eV_per_atom": 5.0, "band_gap_eV": 2.41, "gap_is_direct": true, "least_direct_gap_eV": 2.41, "density_g_per_cm3": 1.66, "volume_Å3_per_atom": 9.03, "magnetic_order": "none", "covalent_groups_of_non_metals_per_formula_unit": {"C3H5N2": 1, "C7H4NO4": 1}, "dimensions_of_bonding": 0, "is_polar": false, "nearest_neighbours_Å": {"H–N": 1.04, "C–H": 1.07, "O–N": 1.23, "C–O": 1.26, "C–C": 1.36}, "neighbours": {"C1 and C3": "1 H at 1.07 Å, 1 C at 1.36 Å and 1 N at 1.37 Å (C–C–N 107°)", "C2": "1 H at 1.08 Å and 2 N at 1.33 Å (N–C–N 108°)", "C4, C5, C7 and C8": "1 H at 1.08 Å and 2 C at 1.38 to 1.40 Å (C–C–C 118 to 121°)", "C6": "2 O at 1.26 Å (126° apart) and 1 C at 1.51 Å", "C9": "3 C (2 at 1.40 and 1 at 1.51 Å)", "C10": "2 C at 1.39 Å and 1 N at 1.45 Å", "H1 and H5": "1 N at 1.04 to 1.07 Å, facing 1 O at 1.57 to 1.69 Å (N–H···O 167 to 178°)", "H2, H3, H4, H6, H7, H8 and H9": "1 C at 1.07 to 1.08 Å", "O1 and O3": "1 C at 1.26 Å", "O2 and O4": "1 N at 1.23 Å", "N1 and N2": "1 H at 1.04 to 1.07 Å and 2 C at 1.33 to 1.37 Å (C–N–C 109°)", "N3": "2 O at 1.23 Å (123° apart) and 1 C at 1.45 Å"}, "lowest_mixture_of_other_formulas": [{"formula": "NH4CH2O2N", "space_group": "Ibam", "share_of_atoms": 0.37, "formation_energy_eV_per_atom": -0.731, "structure_is_from": "the Materials Project"}, {"formula": "C", "share_of_atoms": 0.322}, {"formula": "NH4HCO3", "space_group": "Pccn", "share_of_atoms": 0.288, "formation_energy_eV_per_atom": -0.965, "structure_is_from": "the Materials Project"}, {"formula": "N2", "space_group": "P4_2/mnm", "share_of_atoms": 0.019, "formation_energy_eV_per_atom": -0.047, "structure_is_from": "the Materials Project"}], "energy_above_that_mixture_meV_per_atom": 316}, "measured": ["Measured at 297 K: a = 5.969 Å, b = 7.540 Å, c = 11.837 Å, α = 103.00°, β = 100.14° and γ = 90.73° (Hashizume et al., Acta Crystallographica C, 2001; COD 2012223). The relaxed volume is 7.9% smaller. In the measured cell, the relaxed fractional coordinates put every atom but H within 0.16 Å of its measured place, and every H within 0.30 Å. A measured place of H is often rough, above all where it was found with X-rays, which hardly see H and put it too near the atom that it is bonded to."], "notes_on_the_results": {"notes": ["DFT reaches this structure both by itself and after a learned potential has taken the relaxation's first steps. No distortion of lower symmetry was looked for, except any that an order of spins or orbitals brings, so the crystal may be unstable against one.", "Its volume ends 8% smaller than in the measured structure from which it began. The calculation leaves out thermal and zero-point expansion.", "The strongest bonds, judged by their lengths, form separate C₇H₄O₄N and C₃H₅N₂ groups, and the shortest contact between those is H–O at 1.57 Å. Between atoms other than H it is O–N at 2.64 Å.", "No moments survive from a start with parallel spins.", "The band gap is direct, at the zone-boundary point k = (0.5, −0.5, 0). The valence bands are as high at the zone-boundary point k = (0, 0, 0.5), to within 0.01 eV. Here k is in the reciprocal axes of the conventional cell."]}, "run_times": {"relaxation_and_ground_state": ["The learned potential PET-MAD, first guess at the structure, which DFT may not use (52 atoms): 31 s on 4 vCPUs (AMD EPYC).", "r²SCAN+rVV10 single point, 2 runs (52 atoms, 20 k-points, spin-polarised): 12 to 14 s each on 16 vCPUs (AMD EPYC).", "r²SCAN+rVV10 relaxation, 5 runs (52 atoms): from 11 s (24 k-points, 2 steps) to 27 s (20 k-points, 12 steps) on 16 vCPUs (AMD EPYC), summing to 98 s.", "r²SCAN+rVV10 single point with band energies, 3 runs (52 atoms, 24 k-points): from 8 s (bands at 15 k-points) to 26 s (bands at 111 k-points) on 16 vCPUs, summing to 47 s.", "Together these used 48 vCPU-minutes."]}}